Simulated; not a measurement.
{"formula": "LaAlH6", "space_group": "R-3m", "property": "Seebeck coefficient against doping and temperature", "of": {"carriers": "electrons"}, "method": {"name": "Boltzmann equation at a constant relaxation time, on HSE06's bands with spin–orbit coupling, as our own script fitted them to its levels and r²SCAN's", "program": "The DFT code and BoltzTraP2 26.3.1", "known_error": "In our only tests with gaps over 1 eV in r²SCAN, on three oxides and TiCoSb, whose gaps reach 2.2 eV, it fell short of all 14 measured coefficients, typically by a third."}, "notes": ["BoltzTraP2 interpolated the bands from 505 k-points that symmetry leaves distinct, and misses further points near the edges by about 1 meV.", "Each mass is that of one parabolic band with as many electrons and the same conductivity or Seebeck coefficient.", "The values without an axis are for grains of all orientations side by side.", "While one sign of carrier conducts, the coefficient depends on how the relaxation time changes with energy, and not on its length. The second set of values has scattering in proportion to the density of states, which in doped crystals missed measurements by more, nearly always falling short, and sometimes had the wrong sign.", "Doping only moves the Fermi level in the static crystal's bands, which is crude at 10²¹ per cm³. Phonon drag and polarons are left out, and whether the crystal can be so doped or so heated isn't calculated.", "The remaining notes are on the crystal's structure and ground state.", "The gap in r²SCAN is typically 20 to 30% too narrow, by our tests."], "structure": {"cell": {"a": 6.522, "c": 6.298}, "sites": [["La", "3a", 0, 0, 0], ["Al", "3b", 0, 0, 0.5], ["H", "18h", 0.1175, 0.8825, 0.6741]], "relaxed_in": "r²SCAN", "starting_structure": "a calculated one from the Materials Project"}, "values": {"net_doping_per_cm3": [1e+18, 1e+19, 1e+20, 1e+21], "seebeck_coefficient_microvolt_per_K": {"300 K": [-422, -245, -136, -50], "600 K": [-592, -398, -226, -98], "900 K": [-678, -481, -292, -139]}, "seebeck_coefficient_with_scattering_by_density_of_states_microvolt_per_K": {"300 K": [-320, -135, -33, -21], "600 K": [-446, -254, -102, -47], "900 K": [-537, -341, -167, -69]}, "seebeck_coefficient_by_axis_microvolt_per_K": {"a": {"300 K": [-416, -238, -131, -50], "600 K": [-585, -392, -221, -97], "900 K": [-673, -476, -289, -138]}, "c": {"300 K": [-460, -286, -159, -51], "600 K": [-624, -429, -244, -102], "900 K": [-696, -499, -306, -143]}}, "conductivity_over_relaxation_time_1e18_per_ohm_m_s": {"300 K": [0.081, 0.79, 7.2, 58], "600 K": [0.071, 0.7, 6.7, 58], "900 K": [0.065, 0.65, 6.3, 57]}, "conductivity_over_relaxation_time_by_axis_1e18_per_ohm_m_s": {"a": {"300 K": [0.11, 1.0, 8.8, 69], "600 K": [0.088, 0.87, 8.2, 69], "900 K": [0.078, 0.78, 7.6, 68]}, "c": {"300 K": [0.03, 0.32, 3.9, 37], "600 K": [0.037, 0.37, 3.9, 37], "900 K": [0.038, 0.38, 3.8, 37]}}, "fermi_level_above_the_conduction_band_bottom_eV": {"300 K": [-0.05, 0.02, 0.11, 0.31], "600 K": [-0.19, -0.06, 0.07, 0.29], "900 K": [-0.36, -0.18, 0.01, 0.27]}, "conductivity_mass_in_electron_masses": {"300 K": [0.35, 0.36, 0.39, 0.48], "600 K": [0.4, 0.4, 0.42, 0.48], "900 K": [0.44, 0.44, 0.45, 0.49]}, "seebeck_mass_in_electron_masses": {"300 K": [0.57, 0.65, 1.1, 1.7], "600 K": [1.1, 1.1, 1.3, 1.8], "900 K": [1.4, 1.4, 1.5, 1.8]}, "highest_power_factor_over_relaxation_time_1e10_W_per_m_K2_s": {"300 K": 15, "600 K": 56, "900 K": 110}, "doping_at_that_power_factor_per_cm3": {"300 K": 2e+20, "600 K": 1e+21, "900 K": 1e+21}, "seebeck_coefficient_at_that_power_factor_microvolt_per_K": {"300 K": -97, "600 K": -98, "900 K": -139}, "with_a_coefficient_of_at_least_100_microvolt_per_K": {"highest_power_factor_over_relaxation_time_1e10_W_per_m_K2_s": {"300 K": 15, "600 K": 55}, "doping_at_that_power_factor_per_cm3": {"300 K": 2e+20, "600 K": 9e+20}, "seebeck_coefficient_at_that_power_factor_microvolt_per_K": {"300 K": -101, "600 K": -101}}, "gap_of_these_bands_eV": 3.36}, "ground_state": {"method": "r²SCAN", "program": "dft", "energy_above_hull_meV_per_atom": 0, "magnetic_order": "none"}, "notes_on_the_results": {"notes": ["The bands are r²SCAN's, corrected by a fit to HSE06's own levels at 82 k-points. Near the edges the fit misses a point that is left out of it by about 7 meV, on average.", "The bands have a gap of 3.36 eV, against a gap of 2.95 eV in r²SCAN with spin–orbit coupling. HSE06 places f bands only roughly, so these results would be unreliable if the narrow f bands of La lay near a band edge, which this calculation doesn't tell.", "Within 0.3 eV of their bottom, the conduction bands have minima at Γ (one valley) and at the zone-boundary point k = (0.5, 0.5, 0) (3 valleys, 0.09 eV higher). Here k is in the reciprocal axes of the conventional cell. Valleys with a barrier of under 15 meV between them count as one.", "The highest power factor is sought among the dopings of 10¹⁷ to 10²¹ per cm³ that give the coefficient the carriers' own sign, and leave the Fermi level within 0.5 eV of the gap. At 600 and 900 K it is still rising at one of those limits. At 300 and 600 K its coefficient is under 100 μV/K in size, so the carriers' own conduction of heat would leave a poor thermoelectric."]}, "run_times": {"this_property": ["r²SCAN+SOC single point with band energies, 4 runs (8 atoms, 128 k-points): from 5 s (bands at 72 k-points) to 9 s (bands at 235 k-points) on 16 vCPUs (AMD EPYC), summing to 28 s.", "r²SCAN+SOC single point with band energies, 2 runs (8 atoms, 128 k-points): 6 s (bands at 14 k-points) and 7 s (bands at 26 k-points) on 4 vCPUs.", "Gaussian-process model of a hybrid's correction to the bands, 4 runs: 1 to 2 s each on 4 vCPUs (AMD EPYC), summing to 7 s.", "HSE06+SOC single point with band energies, 3 runs (8 atoms, 80 k-points, light settings): from 24 s (bands at 28 k-points) to 28 s (bands at 20 k-points) on 16 vCPUs (AMD EPYC), summing to 77 s.", "BoltzTraP2, band interpolation and Boltzmann transport (8 atoms, 4 bands, 505 irreducible k-points): 8 s on 4 vCPUs (AMD EPYC).", "BoltzTraP2, band interpolation and search for valleys (8 atoms, 4 bands, 505 irreducible k-points): 5 s on 4 vCPUs (AMD EPYC).", "Together these used 30 vCPU-minutes."]}}